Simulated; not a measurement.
{"formula": "MgCd2ZnO4", "space_group": "Imma", "property": "quasiparticle band gap", "method": {"name": "G₀W₀ from r²SCAN with the DFT code's correction for the incomplete basis and the self-energy's off-diagonal terms, without phonons or spin–orbit coupling, but for the values that name the coupling", "program": "The DFT code, with the basis correction and the off-diagonal terms from", "known_error": "In our tests on 8 compounds of Zn, G₀W₀ from r²SCAN with the basis correction and the self-energy's diagonal alone missed 4 measured band gaps by 0.3 eV on average (by 11% in the median) and by 0.6 at worst, and was too wide in 3 and too narrow in 1. It lay from 0.13 eV below to 1.20 eV above the 4 measured optical gaps, which excitons can lower, and differed from them by 18% in the median. Spin–orbit coupling was included in those tests. This record also has the off-diagonal terms, which usually narrow the gaps of Zn's oxides. With them and with spin–orbit coupling, in 3 compounds of Zn, G₀W₀ from r²SCAN missed 3 measured band gaps by 0.2 eV on average (by 9% in the median) and by 0.3 at worst, and was too wide in 2 and too narrow in 1."}, "notes": ["For the gap with spin–orbit coupling, each band edge is moved as the coupling moves it in r²SCAN.", "Excitons absorb light below this gap: by some tens of meV in a covalent semiconductor, by up to several tenths of an eV in an oxide, and by 1 to 4 eV where molecular ions or separate groups, such as NO₂⁻ or VO₄³⁻, hold them.", "Coordinates of k are in the reciprocal axes of the conventional cell."], "caution": "Some of these results are doubtful; see the notes after them.", "values": {"band_gap_eV": 2.33, "gap_type": "direct, or nearly so", "valence_top_at": "Γ", "conduction_bottom_at": "Γ", "least_direct_gap_eV": 2.33, "numerical_error_eV": 0.25, "quasiparticle_weight_at_valence_top": 0.76, "quasiparticle_weight_at_conduction_bottom": 0.82, "gap_between_the_same_states_in_r²SCAN_eV": 0.99, "gap_between_the_same_states_with_bare_exchange_eV": 9.7, "band_gap_with_spin_orbit_eV": 2.33, "least_direct_gap_with_spin_orbit_eV": 2.33}, "structure": {"cell": {"a": 6.327, "b": 6.345, "c": 8.975}, "sites": [["Mg", "4c", 0.25, 0.25, 0.25], ["Cd", "4a", 0, 0, 0], ["Cd", "4d", 0.25, 0.25, 0.75], ["Zn", "4b", 0, 0, 0.5], ["O", "8h", 0, 0.0206, 0.2577], ["O", "8i", 0.2314, 0.25, 0.4894]], "relaxed_in": "r²SCAN", "starting_structure": "a calculated one from the Alexandria database"}, "ground_state": {"method": "r²SCAN", "program": "dft", "energy_above_hull_meV_per_atom": 77, "band_gap_eV": 0.99, "magnetic_order": "none"}, "notes_on_the_results": {"notes": ["Other k-points, in another valley or along a flat band, lie so near an edge in energy that whether the gap is direct is too close to tell. Taken at face value, the valence band is 0.03 eV lower at a point near k = (0, 0, 0.5) than at Γ.", "On 64 k-points, with the screening and the empty bands cut off at 100 eV, G₀W₀'s gap is an unconverged 1.82 eV between the two states that form the edges with the basis correction, but before the bands mix. Extrapolating the mesh, from 32 and 64 points, changes that by 0.00 eV. The DFT code's own correction for the incomplete basis, taken from two further runs on that finer mesh, one without it and one with it and with the program's own choice of bands and screening cutoff, changes it by +0.58 eV. The self-energy's off-diagonal terms, which let the bands mix, are from one more run on that mesh, and change the gap by −0.07 eV. The numerical error is about ±0.25 eV, mostly from the basis. The basis's share of that error isn't measured for this crystal, but is taken as 40% of the correction, and at least 0.25 eV. That of the mixing isn't estimated, and is left out.", "G₀W₀ more than doubles r²SCAN's gap, so it depends more than usual on that start. In our tests on 14 such crystals (with an extrapolated basis), a start from HSE06 gave 0.1 to 1.3 eV more, with a median of 0.45.", "Where r²SCAN mixes Zn's filled 3d levels into the valence top, the off-diagonal terms can undo part of that and raise the top, though no second code has checked by how much.", "The weights Z, the gaps between the same states and any remark on the bands' order are for the states before they mix.", "The compact d levels of Cd and Zn converge very slowly with the basis in GW, so where they form a band edge, the gap rests on the DFT code's correction for that basis, and may be off by a few tenths of an eV. Its accuracy isn't established for Cd and Zn, where the error may be larger.", "Spin–orbit coupling changes r²SCAN's gap by under 0.02 eV.", "The quasiparticle equation is linearised, but for the off-diagonal terms' effect, which is the difference between its roots with and without them. The weights Z are from the runs without the basis correction.", "The DFT code gives the quasiparticle levels and their correction for the basis, and our own scripts extrapolate them in k-points and interpolate them onto a denser mesh of k-points."]}, "run_times": {"this_property": ["G₀W₀@r²SCAN quasiparticle energies with their ground state (16 atoms, 32 k-points, 495 bands, 100 eV screening cutoff): 41 s on 4 vCPUs (Intel Xeon).", "G₀W₀@r²SCAN quasiparticle energies with their ground state (16 atoms, 4×4×4 k-mesh, 495 bands, 100 eV screening cutoff): 18 s on 16 vCPUs (AMD EPYC).", "r²SCAN single point with band energies (16 atoms, 5×5×5 k-mesh, bands at 9 k-points): 10 s on 4 vCPUs (Intel Xeon 6975P-C).", "G₀W₀@r²SCAN quasiparticle energies without the basis correction, with their ground state (16 atoms, 4×4×4 k-mesh, 495 bands, 100 eV screening cutoff): 3.6 min on 4 vCPUs (Intel Xeon).", "G₀W₀@r²SCAN quasiparticle energies with the basis correction, with their ground state (16 atoms, 4×4×4 k-mesh, 348 bands, 100 eV screening cutoff): 4.5 min on 4 vCPUs (Intel Xeon).", "G₀W₀@r²SCAN quasiparticle energies with the basis correction and off-diagonal terms, with their ground state (16 atoms, 4×4×4 k-mesh, 348 bands, 100 eV screening cutoff): 1.9 min on 4 vCPUs (Intel Xeon).", "r²SCAN+SOC single point with band energies (16 atoms, 72 k-points, with a search for the band edges over many further k-points): 18 s on 16 vCPUs (AMD EPYC).", "Together these used 53 vCPU-minutes."]}}